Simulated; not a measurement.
{"fragment": "Al(CH3CH(CH2)CH3)2I", "formula": "AlC8H18I", "abbreviations": {"CH3CH(CH2)CH3": "isobutyl, C4H9"}, "face": "Al₃Sc(111)", "about": "Part of a network of reactions for the thermal atomic layer deposition of Al3Sc on itself. The slab was cut from the crystal at rev-vdW-DF2's lattice (a = 4.094 Å), and is 7.3 Å thick, with its lowest 50% of atoms held and Al and Sc outermost. In rev-vdW-DF2 it had the lowest surface energy of 9 endings of 5 low-index faces that aren't polar, each in its smallest cell, at chemical potentials midway between those of the film's equilibria with its two neighbouring solids. In rev-vdW-DF2's tests of this slab with Cl, CO and an adatom, a finer k-mesh than the energies' moved an energy of adsorption by up to 0.03 eV (2.3%), a wider cell (where the site was the same) by 0.04 eV (2.8%), and more held layers by 0.11 eV (7.6%), where the percentages are of those energies' mean size.", "method": "Plane-wave PAW DFT. rev-vdW-DF2 made the structures and vibrations, from starts that learned potentials proposed, and r²SCAN+rVV10, optB88-vdW and RPBE are single points on those structures. optB88-vdW is close kin to rev-vdW-DF2, so their agreement shows little, and RPBE has no dispersion, so it binds large fragments too weakly. A star marks what is adsorbed. Each fragment is alone in its cell on a clean face, where a film that grows is crowded and rough. Energies are electronic, with no zero-point energy unless they say so. The slab is Al84Sc28, with its lowest 56 atoms held, in a cell of 2.03 nm² by 25 Å, with a dipole correction. Its k-mesh is 2×2 shifted for structures and 2×2 shifted for energies, which are extrapolated from a Gaussian smearing of 0.2 eV. Each energy had a search for lower electronic states. rev-vdW-DF2's also tested for a magnet, and the other methods have spin only where it found one. Free molecules and solids were relaxed in rev-vdW-DF2 too, in cells and meshes of their own, and each method has one cutoff for them and the slab. Atoms count as bonded within 1.22 times the sum of their covalent radii plus 0.1 Å, and hollows of different stacking aren't told apart. Wavenumbers are with the slab held still, so by the reduced mass the stretch of a bond to one of its atoms is too low, by up to about half where that atom is much the lighter.", "search": "The learned potential PET-MAD relaxed 112 starts, which were made by docking it at random sites. It then tried 96 changes to the lowest. Another learned potential relaxed 144 more starts. DFT relaxed 4 of the proposed structures.", "known_errors": ["Against 9 binding energies of H, O and small molecules on Ru, Rh and Ir, derived from measurements, the mean absolute error was 0.33 eV (29% of the mean size) in rev-vdW-DF2, 0.49 (43%) in r²SCAN+rVV10, 0.33 (29%) in optB88-vdW and 0.29 (25%) in RPBE. In rev-vdW-DF2, all of them were too strong. RPBE's error is mostly that of NH₃ and two alkanes, which it binds too weakly or not at all. In rev-vdW-DF2, 7 differences between them of over 0.2 eV (0.61 on average) were 25% off, and 100% had the right sign. So rev-vdW-DF2 missed our pass mark (0.2 eV and 25%, with differences under 50% off and 85% right in sign). Trends between faces are barely tested. No measured case had a halogen, a precursor or a large ligand, or was on Mo or a compound.", "In all 26 whole reactions that were checked against tabulated enthalpies (of metal halides, carbonyls and RuO₄), all four methods put the way from the gaseous precursor to the film too far uphill, by a mean 1.6 to 1.9 eV a molecule (47% to 57% of the mean size). Their spread doesn't show this error, and how it's shared among the steps is unknown.", "A random 75 early fragments were searched again, about three times as hard and from another seed. In rev-vdW-DF2 that found a state over 0.1 eV lower (3% of a mean formation energy) in 6 of them, by at most 0.8 eV. The larger ones among them had had about 50 to 65 starts on PET-MAD, where later ones have 112."], "first_starts_that_became_something_else_on_PET-MAD": {"Al(CH3CH(CH2)CH3)2* + I*": 3}, "adsorption_energy_eV": {"reaction": "Al(CH3CH(CH2)CH3)2I(g) → Al(CH3CH(CH2)CH3)2I*", "rev-vdW-DF2": -2.07, "r²SCAN+rVV10": -2.12, "optB88-vdW": -2.12, "RPBE": -0.34, "range": "1.78 eV, 107% of their mean size (0.05 eV without RPBE)", "signs": "agree"}, "formation_energy_eV": {"reaction": "Al(solid) + 8 CH4(g) + HI(g) → Al(CH3CH(CH2)CH3)2I* + 7.5 H2(g)", "rev-vdW-DF2": 2.03, "r²SCAN+rVV10": 2.58, "optB88-vdW": 1.76, "RPBE": 5.0, "range": "3.24 eV, 114% of their mean size (0.82 eV without RPBE)", "signs": "agree"}, "desorption": {"about": "Whole, by detailed balance with an ideal gas, assuming that every collision sticks with no barrier, on 15 sites a nm². It may react sooner. The adsorbate's atoms vibrate harmonically on a rigid slab, with imaginary modes and those under 50 cm⁻¹ raised to that, which understates the entropy of what is loosely bound.", "°C": [200, 300, 400], "rev-vdW-DF2_zero_point_change_on_adsorbing_eV": -0.02, "free_energy_of_adsorption_at_10_Pa_eV": {"rev-vdW-DF2": [-0.6, -0.3, 0.0], "r²SCAN+rVV10": [-0.65, -0.35, -0.05], "optB88-vdW": [-0.65, -0.35, -0.05]}, "log10_rate_constant_per_s": {"rev-vdW-DF2": [-2.7, 1.0, 3.6], "r²SCAN+rVV10": [-3.2, 0.6, 3.3], "optB88-vdW": [-3.3, 0.6, 3.2], "range": [0.6, 0.4, 0.4]}, "unbound_at_this_structure_or_too_weakly_bound_for_a_rate_in": ["RPBE"]}, "in_rev-vdW-DF2": {"bonded": "Al to 2 Al and 1 Sc; H to 1 Sc; I to 1 Al and 1 Sc", "bonds_to_the_slab_Å": {"Al1–Al(s)": [2.67, 3.08], "Al1–Sc(s)": [2.98], "H4–Sc(s)": [2.23], "I28–Sc(s)": [2.95], "I28–Al(s)": [3.02]}, "own_bonds_Å": {"Al1–C2": 2.02, "C2–C5": 1.55, "C5–C7": 1.53, "C5–C11": 1.53, "Al1–C15": 2.0, "C15–C18": 1.54, "C18–C20": 1.53, "C18–C24": 1.53, "Al1–I28": 3.11}, "bader_charge_e": -0.72, "bader_charges_e": {"Al1": 1.47, "C2": -0.71, "C5": 0.08, "C7": 0.02, "C11": 0.02, "C15": -0.66, "C18": 0.09, "C20": -0.03, "C24": 0.03, "I28": -0.63}, "work_function_eV": {"clean": 4.43, "with_it": 4.22}, "d_band_centre_of_the_bonded_atoms_when_clean_eV": 1.96, "largest_move_of_a_slab_atom_Å": 0.17, "wavenumbers_cm-1": "26 37 41 46 61 70 78 78 89 98 111 122 132 193 200 209 232 257 272 304 325 339 380 393 411 421 578 581 610 642 806 812 873 895 918 936 937 948 991 1004 1048 1059 1134 1138 1148 1168 1181 1187 1288 1289 1302 1303 1314 1345 1356 1363 1368 1387 1417 1424 1433 1441 1443 1445 1450 1471 2706 2766 2856 2877 2879 2892 2910 2910 2926 2930 2940 2969 2970 2988 2988 2994 2999 3007", "structure_Å": "Al1 0.00 0.00 2.24; C2 -0.78 -1.79 2.77; H3 -1.61 -1.47 3.45; H4 -1.34 -2.39 2.01; C5 0.13 -2.78 3.53; H6 1.01 -3.00 2.89; C7 -0.61 -4.10 3.79; H8 -1.49 -3.93 4.43; H9 0.05 -4.83 4.30; H10 -0.95 -4.56 2.85; C11 0.64 -2.20 4.85; H12 1.26 -1.30 4.70; H13 -0.20 -1.92 5.51; H14 1.26 -2.93 5.39; C15 -0.03 1.37 3.70; H16 0.36 0.82 4.58; H17 -1.09 1.58 3.93; C18 0.74 2.70 3.54; H19 1.65 2.52 2.93; C20 -0.10 3.74 2.81; H21 0.51 4.62 2.50; H22 -0.60 3.27 1.93; H23 -0.92 4.12 3.43; C24 1.21 3.26 4.89; H25 0.35 3.44 5.56; H26 1.88 2.54 5.40; H27 1.76 4.20 4.76; I28 3.10 -0.06 2.47; Sc(s) -0.90 -1.66 -0.06; Al(s) -0.37 1.19 -0.11; Al(s) 1.78 -0.83 -0.13; Sc(s) 4.53 0.22 -0.09"}, "doubts": ["Some of these results are doubtful; see the notes after them."], "notes_on_the_results": {"doubts": ["In DFT 2 of its 4 starts didn't stay whole, and the lowest of those became Al(CH3CH(CH2)CH3)2* + I*, so this minimum may be a high and short-lived one, whose energy is no guide to how strongly the face binds it."]}, "run_times": ["a search for a fragment's poses with the learned potential PET-MAD (140 atoms): 1,033 s on 16 vCPUs (AMD EPYC).", "relaxations with a learned potential, and not DFT (140 atoms): 57 s on one shared H100.", "rev-vdW-DF2 relaxation of a slab, 5 runs (112 to 140 atoms): 53 to 981 s each on 16 vCPUs (AMD EPYC, Intel Xeon).", "rev-vdW-DF2 single point on a slab, with a search for lower electronic states, 3 runs (112 to 140 atoms): 30 to 324 s each on 16 vCPUs (AMD EPYC).", "r²SCAN+rVV10 single point on a slab, with a search for lower electronic states, 2 runs (112 to 140 atoms): 102 to 126 s each on 16 vCPUs (AMD EPYC).", "optB88-vdW single point on a slab, with a search for lower electronic states, 2 runs (112 to 140 atoms): 43 to 117 s each on 16 vCPUs (AMD EPYC, Intel Xeon).", "RPBE single point on a slab, with a search for lower electronic states, 2 runs (112 to 140 atoms): 31 to 182 s each on 16 vCPUs (AMD EPYC, Intel Xeon).", "rev-vdW-DF2 force constants of an adsorbate by finite differences in the DFT code, 5 runs (140 atoms): 666 to 1,469 s each on 16 vCPUs (AMD EPYC, Intel Xeon)."]}